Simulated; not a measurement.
{"formula": "TlScI4", "space_group": "C2/m", "property": "Bader charges", "method": {"name": "r²SCAN+rVV10, with Bader's analysis of the density", "program": "our DFT code", "known_error": "In our tests on over 100 crystals, our DFT code's and VASP's mean charges of an element differed by 0.01 e in the median, and by about 0.3 e at most, in perchlorates, where our DFT code's match a calculation with all the electrons."}, "notes": ["A Bader charge is not an oxidation state: in a salt it's usually smaller, and in an alloy it also counts how the atoms share the space.", "Our own script averages the atoms' charges, and gives any maximum of the density on a bond between two like atoms of a non-metal or metalloid to those atoms.", "The values leave out spin–orbit coupling.", "The remaining notes are on the crystal's structure and ground state.", "The gap of a halide in r²SCAN+rVV10 is typically 25 to 35% too narrow, by our tests.", "With spin–orbit coupling a gap in r²SCAN+rVV10 is usually too narrow, so it needn't be nearer the real one than the gap without."], "structure": {"cell": {"a": 13.691, "b": 4.237, "c": 8.515, "beta": 104.94}, "sites": [["Tl", "2a", 0, 0, 0], ["Sc", "2d", 0, 0.5, 0.5], ["I", "4i", 0.1219, 0, 0.4065], ["I", "4i", 0.3644, 0, 0.1844]], "relaxed_in": "r²SCAN+rVV10", "starting_structure": "a calculated one from the Alexandria database"}, "values": {"mean_charges_e": {"Tl": 0.6, "Sc": 1.8, "I": -0.6}, "mean_basin_volumes_Å3": {"Tl": 33.6, "Sc": 11.6, "I": 47.3}}, "ground_state": {"method": "r²SCAN+rVV10", "program": "our DFT code", "energy_above_hull_meV_per_atom": 46, "magnetic_order": "none"}, "run_times": {"this_property": ["Our DFT code, r²SCAN+rVV10 single point with Bader charges (6 atoms, 200 k-points): 46 s on 4 vCPUs (Intel Xeon)."]}}